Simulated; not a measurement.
{"film": "amorphous In–Zn oxide (In:Zn = 5:1)", "defect": "one H in an oxygen vacancy", "method": "Plane-wave PAW DFT in VASP 6.6.1, with the potentials In_d, Ga_d_GW, Zn, O and H, at 450 eV, in a periodic amorphous cell of about 72 metal atoms, made self-consistent at the one k-point (¼, ¼, ¼). Each run begins with a rough one in PBEsol, which in a charged cell gives a BRMIX warning, as it starts from neutral atoms. Every run is a single point at a structure that r²SCAN relaxed in our DFT code, in a cell that a learned potential had quenched. A defect's structure is a minimum from a search about one site. It needn't be the lowest there, nor its charge the stable one. The cell has one defect for about 100 O, and a uniform background cancels any charge. Its O are matched to the perfect film's by the least movement, which also names any vacant site, and a distance from the defect is from the nearest of that site and its H. r²SCAN and LAK are meta-GGAs, and HSE06 is a screened hybrid. A quadrupole coupling, as NMR sees it, is C_Q = eQV_zz/h, where V_zz is the largest principal value in size of the electric field gradient at the nucleus, with the atoms at rest and no spin. η is that tensor's asymmetry, from 0 to 1, and near 1 the sign of C_Q means little. Q is 2.85783 for ²H, −25.58 for ¹⁷O, 772 for ¹¹⁵In, 107 for ⁷¹Ga and 122 for ⁶⁷Zn, in mb (Pyykkö, Mol. Phys. 116, 1328, 2018), the last good to 8%. The cores are frozen, so their polarisation is left out. The atoms described are any H, any hydroxyl's O, the nearest metal to any H on metal and, where electrons are trapped, the nearby metal or pair of metals whose spheres gain most s electrons in r²SCAN. Beside an H, those must also match the metals that hold the electrons in our DFT code. If that leaves no O or no metal, the most changed one is added, which is that within 4 Å whose 1s level the defect moves most, up or down. In, Ga and Zn count as bonded to O within 2.65, 2.35 and 2.5 Å, and to H within 2.45, 2.2 and 2.25, and H to O within 1.3.", "film's_making": "The film is modelled by 7 cubic, periodic and stoichiometric cells of 174 atoms, with no surface and no hydrogen of their own. A learned potential cooled each from a melt, at 30 K/ps from 1,900 to 700 K, at no pressure. Most compositions were cooled more slowly, but those like this one then tend to crystallise. 1 more of this film's cells was dropped for beginning to crystallise. r²SCAN relaxed the cells to zero pressure, though a cube keeps a shear stress of about 1 GPa, and aged them: it put a vacancy (neutral, and +2) or a proton at each O, or a hydride beside each metal atom, relaxed, undid that and relaxed again, and kept any form that was over 0.04 eV lower with no O–O or metal–metal bond. A wider search can still find lower ones. A sputtered or ALD film isn't made so, and its structure may differ.", "known_errors": "Against PySCF's r²SCAN with all electrons in 11 small molecules, the gradients at In, Ga and Zn were on average 10 to 12% too small with the usual potentials, and 2 to 4% with semicore ones, which free the next s and p shells. With either they were about 4% too small at O, and 3% too large at H. In four cells of amorphous InGaZnO₄, semicore potentials raised In's by 10%, Ga's by 9% and Zn's by 4%. No value here is corrected for that. In five defects' cells with the usual potentials, a cutoff of 600 eV or four k-points moved an element's in r²SCAN by under 1% on average. No larger cell was tried, and no second code has repeated a film.", "lab_check": "Against seven measured couplings of Zn, Ga and O in crystalline oxides and hydroxides, r²SCAN's median miss was 20%, which misses our bar of 15%, LAK's 20% and HSE06's 18%. r²SCAN's were 20 to 26% too small at three Ga, 43% at the one Zn, and up to 17% too large at three O. With semicore potentials, which we tried afterwards, its median miss was 18%. We found none at In or H, or in a film.", "series": "Quadrupole couplings: single H atoms in oxygen vacancies in amorphous In–Zn oxide (In:Zn = 5:1)", "cell": {"name": "cell 7, site 101", "atoms_with_no_defect": "In60 Zn12 O102", "side_Å": 13.26, "film's_density_g/cm³": 6.63}, "charge": "−1", "hydrogen_is": "H on metal", "metals_about_the_vacant_site_in_the_perfect_film": "In3", "atoms_within_4_Å_of_the_defect_or_described_below,_by_their_numbers_in_this_cell,_xyz_in_Å": "the vacant site: -0.54 0.35 0.58; H 173: 0.00 0.00 0.00; In 22: -0.19 1.97 0.36; O 92: -2.21 1.32 0.13; In 37: -1.85 -0.75 -0.49; In 32: 0.61 -0.34 2.39; O 86: 1.73 -1.53 1.14; Zn 71: 1.42 0.84 -2.20; O 123: 0.00 2.10 -1.81; In 21: 1.21 -2.53 -0.52; In 41: -1.53 1.36 3.08; O 95: -0.81 -2.51 -1.24; O 153: 1.86 -1.13 -2.02; O 134: 1.82 1.58 2.28; O 91: -0.63 3.11 2.13; O 100: -2.45 -2.32 1.05; O 84: -2.14 -0.15 -2.54; O 115: -0.32 -2.10 3.28; O 93: 1.31 3.49 0.13; O 160: -4.01 -0.49 -0.41; In 7: -4.27 1.00 1.19; In 42: -3.51 1.49 -1.79; In 50: -2.38 -1.92 3.28", "about_this_form": ["This form is a minimum in r²SCAN, but not in HSE06. Relaxing it in HSE06 in our DFT code led to another structure, with a move of 1.0 Å. All values here, HSE06's included, are at r²SCAN's structure.", "A wider search in r²SCAN has since found a lower form at this site and charge.", "In r²SCAN this form's highest filled level lies over the conduction edge or within 0.3 eV of it, so in a larger cell the band may take its electrons.", "The perfect film here is a lower form of the cell, to which the search for this defect led.", "Its H is bonded as at charge +1, and metals nearby trap the two further electrons. Except in Ga-rich films with no In, such forms nearly always lie over their site's form at +1 in HSE06, even with the Fermi level at the conduction edge."], "nuclei": [{"nucleus": "²H of atom 173", "is": "an H on metal", "neighbours_(and_how_many_O_each_metal_has)": "In at 2.01 Å (4 O), In at 2.06 Å (5 O); nearest O at 2.57 and 2.58 Å", "C_Q_MHz": {"r²SCAN": 0.023, "LAK": 0.024, "HSE06": 0.024}, "η": {"r²SCAN": 0.76, "LAK": 0.76, "HSE06": 0.69}}, {"nucleus": "¹⁷O of atom 160", "is": "the most changed O within 4 Å", "neighbours_(and_how_many_O_each_metal_has)": "In at 2.14 Å (6 O), In at 2.17 Å (5 O), In at 2.20 Å (6 O), In at 2.46 Å (6 O)", "from_the_defect_Å": 3.7, "in_the_perfect_film": "In at 2.12 Å (5 O), In at 2.16 Å (5 O), In at 2.17 Å (5 O), In at 2.40 Å (6 O)", "moved_from_there_Å": 0.33, "in_the_perfect_film_in_r²SCAN": {"C_Q_MHz": 3.04, "η": 0.95}, "C_Q_MHz": {"r²SCAN": 2.63, "LAK": 2.45, "HSE06": 2.76}, "η": {"r²SCAN": 0.43, "LAK": 0.5, "HSE06": 0.37}}, {"nucleus": "¹¹⁵In of atom 22", "is": "the nearest metal to an H on metal", "neighbours": "O at 2.13, 2.15, 2.15 and 2.19 Å; H at 2.01 Å; nearest metal Zn at 3.01 Å", "from_the_defect_Å": 1.67, "in_the_perfect_film": "O at 2.07, 2.13, 2.14, 2.20 and 2.23 Å; nearest metal Zn at 3.08 Å", "moved_from_there_Å": 0.7, "in_the_perfect_film_in_r²SCAN": {"C_Q_MHz": 127, "η": 0.48}, "C_Q_MHz": {"r²SCAN": 327, "LAK": 320, "HSE06": 345}, "η": {"r²SCAN": 0.27, "LAK": 0.27, "HSE06": 0.26}}, {"nucleus": "¹¹⁵In of atom 41", "is": "a metal with a share of the trapped electrons", "neighbours": "O at 2.05, 2.06 and 2.19 Å; nearest metal In at 2.82 Å", "from_the_defect_Å": 2.88, "in_the_perfect_film": "O at 2.03, 2.09, 2.11, 2.20 and 2.20 Å; nearest metal Zn at 3.06 Å", "moved_from_there_Å": 2.27, "s_electrons_gained_in_r²SCAN": 0.16, "in_the_perfect_film_in_r²SCAN": {"C_Q_MHz": 113, "η": 0.52}, "C_Q_MHz": {"r²SCAN": 297, "LAK": 304, "HSE06": 313}, "η": {"r²SCAN": 0.93, "LAK": 0.99, "HSE06": 0.95}}, {"nucleus": "¹¹⁵In of atom 32", "is": "a metal with a share of the trapped electrons", "neighbours": "O at 2.06, 2.15, 2.18 and 2.27 Å; nearest metal In at 2.82 Å", "from_the_defect_Å": 2.25, "in_the_perfect_film": "O at 2.04, 2.05, 2.08, 2.09 and 2.29 Å; nearest metal In at 3.22 Å", "moved_from_there_Å": 0.29, "s_electrons_gained_in_r²SCAN": 0.08, "in_the_perfect_film_in_r²SCAN": {"C_Q_MHz": -152, "η": 0.19}, "C_Q_MHz": {"r²SCAN": -266, "LAK": -280, "HSE06": -279}, "η": {"r²SCAN": 0.7, "LAK": 0.66, "HSE06": 0.71}}], "other_atoms_within_4_Å": {"columns": "the atom (and its neighbours), its distance from the defect in Å, C_Q in MHz in the perfect film in r²SCAN, the same here in r²SCAN, LAK and HSE06, and η here in r²SCAN", "rows": ["O 92 (In4) 1.98 3.33 -1.89 -1.71 -2.03 0.49", "In 37 (5 O and 1 H, was 5 O) 2.02 -91 -136 -133 -142 0.47", "O 86 (In3) 2.57 6.38 6.12 5.66 6.45 0.30", "Zn 71 (4 O) 2.75 -23.4 -18.1 -18.4 -19.0 0.79", "O 123 (In3Zn) 2.78 -1.50 1.67 1.61 1.74 0.48", "In 21 (5 O) 2.85 -171 -167 -166 -175 0.34", "O 95 (In3Zn) 2.91 2.55 2.86 2.72 3.01 0.35", "O 153 (In2Zn2) 2.97 2.25 2.33 2.18 2.49 0.67", "O 134 (In4) 3.16 2.96 -2.93 -2.62 -3.02 0.74", "O 91 (In3Zn) 3.17 2.51 4.78 4.47 4.94 0.19", "O 100 (In3Zn) 3.31 0.89 1.59 1.56 1.61 0.68", "O 84 (In4) 3.32 3.77 2.81 2.66 2.92 0.61", "O 115 (In3) 3.65 5.73 3.64 3.30 3.80 0.73", "O 93 (In3Zn) 3.67 -2.98 -2.07 -1.93 -2.22 0.92", "In 7 (6 O, was 5 O) 3.84 318 -168 -166 -179 0.81", "In 42 (6 O) 3.96 -248 -231 -227 -244 0.08", "In 50 (5 O) 3.98 -226 -132 -133 -141 0.72"]}, "run_times": ["r²SCAN ground state, with core levels and field gradients, in VASP, 2 runs (174 atoms): 430 to 573 s each on 16 vCPUs (AMD EPYC, Intel Xeon).", "LAK ground state, with core levels and field gradients, in VASP (174 atoms): 718 s on 16 vCPUs (AMD EPYC).", "HSE06 ground state, with core levels and field gradients, in VASP (174 atoms): 3,104 s on 16 vCPUs (AMD EPYC)."]}